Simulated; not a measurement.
{"stack_from_the_bottom_up": "Rh(111) | NbSi2(0001)", "subject": "The electrical resistance and the adhesion of a clean, sharp join of two conductors, as at the floor of a via in a chip's wiring.", "series": ["Sharp joins with Rh(111) (what changes is the other conductor, and with it the match of the lattices)", "Sharp joins with NbSi2(0001) (what changes is the other conductor, and with it the match of the lattices)"], "method": {"structure": "Plane-wave PAW r²SCAN in our DFT code, at 0 K, with a smooth cutoff centred on 450 eV and no spin–orbit coupling. The slab has 30 atoms and 19 Å², with vacuum beyond it and a dipole correction. Its crystals share one plane lattice, at which each bulk was relaxed along the normal. Each lead's outer planes keep that bulk's spacing, and the upper ones move as one block. The rest was relaxed with 36 k-points in the plane and 0.2 eV of Gaussian smearing, without spin.", "search": "The learned potentials PET-MAD-XS and PET-MAD proposed forms, in 360 relaxations and short anneals. Those varied each crystal's translation and twin, and the number of each lead's atoms at its face (by whole formula units), which come from or go to its bulk. 2 of 2 independent searches ended within 0.01 J/m² of PET-MAD's lowest. r²SCAN relaxed 4 forms, and the lowest that kept both leads' crystals whole is given. The faces, their terminations and orientation, and the repeat were chosen, and not searched. The interfaces were kept sharp, so mixing and reaction weren't tried.", "resistance": "Landauer transmission at zero bias between two semi-infinite perfect crystals, from plane-wave PAW DFT in our DFT code, in r²SCAN, PBEsol and LAK (the meta-GGA of Lebeda, Aschebrock and Kümmel), all on one structure. The junction's potential comes from a slab of 72 atoms, with about 15 Å or more of each crystal, k-points that span 38 Å or more, a Gaussian smearing of 0.1 eV and no search for lower electronic states. Each crystal's potential comes from a bulk run of its own. The plane waves fade out smoothly around 450 eV in r²SCAN, 360 eV in PBEsol and 570 eV in LAK. The conductance per area, G, is averaged over the electrons' energies at 300 K, with the atoms at rest, and is summed over 244 inequivalent k-points in r²SCAN, on a fixed mesh of 22×22. With G₁ and G₂ the perfect crystals' ballistic conductances, the specific resistance is 1/G − (1/G₁ + 1/G₂)/2, a formula that takes the arriving electrons' directions to be randomised. 1 fΩ m² is 10⁻¹⁵ Ω m².", "adhesion": "The work of adhesion parts two materials. A bare lead is left with a perfect, pure face, for which any atoms come from or go to its bulk. Each half keeps the stack's plane lattice, and was shaken and relaxed by r²SCAN, with no search for reconstructions. The energies are single points with 84 k-points and 0.15 eV of smearing, extrapolated to none, each with a search for lower electronic states, which tries other magnetic orders in r²SCAN only. PBEsol and RPBE use r²SCAN's structures, scaled evenly to their own mean volume of the two leads."}, "checks_and_errors": {"resistance": "This method missed its lab check. On sharp joins of 27 pairs of elemental metals, the main method differed from the resistances measured in cold, mostly sputtered multilayers by a factor of 1.8 on average, with 16 too high, and several off by over threefold. A magnet counted by a quarter of the sum of its two spins' resistances. Without the 4 pairs that mix most in those samples the mean factor was 1.6. Where two pairs' measurements differ by over 75%, it ordered them rightly 83% of the time. Through a layer of h-BN it was many orders of magnitude under the one measurement, whose transferred sheet may not have been in clean contact. We found no usable measurement for a conducting liner, a residue or a compound's join. As a second code, SIESTA with TBtrans repeated 88 of our smaller junctions in PBEsol, on the same structures and by the same formula. Of those, 53 had a liner or residue, and 81 were drawn at random. It gave no result on 2 more. It hadn't finished 2 more. Our DFT code's whole resistance differed from SIESTA's by a median 1.9%, and by at most 17%.", "adhesion": "Works of adhesion missed our lab check, on 12 similar pairs, nearly all with Cu. Clean cells at 0 K differed from the measurements, most of which were made hot, by 99% of their size on average (10 too high).", "our_tests_of_these_stacks": "In 12 stacks, longer leads with refined k-points moved the resistance by under 4%, but by 9% through graphene. In eight, denser k-points moved the work by under 1%. Relaxing 4 Å more of each lead moved the work by up to 3%, and the resistance by up to 4% in six joins and by 5, 9 and 21% through three crystalline films. In 12 joins drawn at random, a search of twice the effort from another seed found a form over 0.01 J/m² lower once, by 0.02 J/m². Another orientation can change both values far more. ", "limits": "A real join is often rough, mixed or contaminated. A small repeat has no widely spaced misfit dislocations, and fixes the crystals' orientation and strain."}, "layers_in_r²SCAN": {"lower Rh": {"crystal": "fcc", "surface_cells": 3, "principal_strains_in_the_plane_percent": [1.5, 1.5], "strain_along_the_normal_percent": -0.8}, "upper NbSi2": {"crystal": "C40", "surface_cells": 1, "principal_strains_in_the_plane_percent": [-1.5, -1.5], "strain_along_the_normal_percent": 0.6, "least_angle_between_its_closest_rows_and_those_of_the_crystal_below_deg": 0}, "atoms_added_to_the_lower_and_the_upper_lead's_perfect_face": [0, 0]}, "resistance": {"by_method": {"r²SCAN": {"specific_resistance_fOhm_m2": 2.83, "conductance_per_fOhm_m2": 0.223, "perfect_crystal's_ballistic_conductance_per_fOhm_m2": {"lower Rh": 2.17, "upper NbSi2": 0.35}, "percent_of_channels_reflected": {"lower Rh": 89.7, "upper NbSi2": 36.3}, "percent_that_must_reflect_for_want_of_a_channel_at_the_same_wavevector_of_this_cell": {"lower Rh": 84.0, "upper NbSi2": 0.0}, "change_in_the_resistance_on_every_other_k_point_percent": 4.1}, "PBEsol": {"specific_resistance_fOhm_m2": 2.69, "conductance_per_fOhm_m2": 0.2329, "perfect_crystal's_ballistic_conductance_per_fOhm_m2": {"lower Rh": 2.15, "upper NbSi2": 0.365}, "percent_of_channels_reflected": {"lower Rh": 89.2, "upper NbSi2": 36.1}, "percent_that_must_reflect_for_want_of_a_channel_at_the_same_wavevector_of_this_cell": {"lower Rh": 83.0, "upper NbSi2": 0.0}, "change_in_the_resistance_on_every_other_k_point_percent": 3.8}, "LAK": {"specific_resistance_fOhm_m2": 2.91, "conductance_per_fOhm_m2": 0.2174, "perfect_crystal's_ballistic_conductance_per_fOhm_m2": {"lower Rh": 2.21, "upper NbSi2": 0.342}, "percent_of_channels_reflected": {"lower Rh": 90.2, "upper NbSi2": 36.4}, "percent_that_must_reflect_for_want_of_a_channel_at_the_same_wavevector_of_this_cell": {"lower Rh": 85.0, "upper NbSi2": 0.0}, "change_in_the_resistance_on_every_other_k_point_percent": 5.6}}, "range_across_methods_as_percent_of_their_mean": 7.8, "what_it_adds_to_a_via_of_10_by_10_nm_in_r²SCAN_ohm": 28.3, "specific_resistance_if_the_join_scattered_every_electron_at_random_from_r²SCAN's_leads_fOhm_m2": 1.66}, "adhesion": {"lower Rh | upper NbSi2": {"work_of_adhesion_J_m2": {"r²SCAN": 5.05, "PBEsol": 5.31, "RPBE": 4.31}, "work_functions_of_the_parted_faces_in_r²SCAN_eV": {"lower half": 5.09, "upper half": 3.99}}}, "other_low_forms": [{"r²SCAN_energy_over_the_given_form_J_m2": 0.009, "r²SCAN_specific_resistance_fOhm_m2": 2.31}], "with_copper_for_comparison": {"Cu(111) | Rh(111)": {"specific_resistance_fOhm_m2": {"r²SCAN": 0.422, "PBEsol": 0.427, "LAK": 0.418}, "work_of_adhesion_J_m2": {"r²SCAN": 3.27, "PBEsol": 3.48, "RPBE": 2.46}}, "Cu(111) | NbSi2(0001)": {"specific_resistance_fOhm_m2": {"r²SCAN": 5.0, "PBEsol": 4.73, "LAK": 5.19}, "work_of_adhesion_J_m2": {"r²SCAN": 3.26, "PBEsol": 3.48, "RPBE": 2.56}}}, "bonds_and_charges_in_r²SCAN": {"lower Rh | upper NbSi2": {"spacing_of_the_two_first_layers_A": 2.07, "their_ranges_of_heights_A": [0.3, 0.09], "pairs_of_the_two_materials": {"Rh-Si": {"shortest_A": 2.33, "within_3.04_A": {"per_nm2": 20.7, "mean_A": 2.41}}, "Rh-Nb": {"shortest_A": 2.63, "within_3.44_A": {"per_nm2": 20.7, "mean_A": 2.84}}}, "atoms_at_the_interface": {"lower Rh": {"Rh": {"atoms": 3, "mean_bader_charge_e": -0.4, "mean_hirshfeld_moment_muB": -0.01}}, "upper NbSi2": {"Nb": {"atoms": 1, "mean_bader_charge_e": 1.06, "mean_hirshfeld_moment_muB": 0.01}, "Si": {"atoms": 2, "mean_bader_charge_e": 0.1, "mean_hirshfeld_moment_muB": 0.0}}}}, "the leads' deeper relaxed planes": {"lower Rh": {"Rh": {"atoms": 6, "mean_bader_charge_e": -0.01, "mean_hirshfeld_moment_muB": -0.1}}, "upper NbSi2": {"Nb": {"atoms": 2, "mean_bader_charge_e": 0.87, "mean_hirshfeld_moment_muB": 0.0}, "Si": {"atoms": 4, "mean_bader_charge_e": -0.45, "mean_hirshfeld_moment_muB": 0.0}}}, "net_bader_charge_e_per_nm2": {"lower Rh": -6.4, "upper NbSi2": 6.4}}, "notes": ["r²SCAN found moments of up to 0.5 μB in the stack and 0.5 μB in the lower half, counting the slab's far faces. The other methods' single points lost them, so those moments may be an artefact of r²SCAN."], "structure": {"about": "The relaxed slab. Its first 6 atoms and its next 6 are perfect crystal, which the lower and the upper lead continue.", "cell_A": [[4.7246, 0.0, 0.0], [-2.3623, 4.0916, 0.0], [0.0, 0.0, 33.0]], "atoms_A": [["Rh", -0.787, 1.364, 8.677], ["Rh", 1.575, 0.0, 8.677], ["Rh", 1.575, 2.728, 8.677], ["Rh", -1.575, 2.728, 6.5], ["Rh", 0.787, 1.364, 6.5], ["Rh", 3.15, 0.0, 6.5], ["Nb", -1.919, 3.405, 23.964], ["Si", 2.753, 0.708, 23.964], ["Si", 0.496, 2.01, 23.964], ["Nb", 0.443, 3.405, 26.17], ["Si", 2.753, 2.01, 26.17], ["Si", 0.496, 0.708, 26.17], ["Rh", -0.737, 4.055, 15.168], ["Rh", 1.637, 2.753, 15.171], ["Rh", -0.739, 1.354, 15.473], ["Rh", 3.138, 2.706, 12.986], ["Rh", 0.763, 1.367, 13.015], ["Rh", 3.14, 0.021, 12.997], ["Rh", 4.713, 0.002, 10.833], ["Rh", -0.009, 2.73, 10.824], ["Rh", 2.346, 1.363, 10.817], ["Nb", 1.629, 1.358, 17.4], ["Si", -0.785, 2.789, 17.306], ["Si", 1.681, 4.017, 17.309], ["Nb", 0.447, 3.407, 19.557], ["Si", 2.832, 2.118, 19.558], ["Si", 0.423, 0.604, 19.558], ["Nb", -0.735, 1.359, 21.761], ["Si", 1.612, 2.652, 21.771], ["Si", 1.642, 0.065, 21.771]]}, "run_times": ["r²SCAN relaxation of a bulk crystal, in our DFT code (1 atoms): 4 s on 8 vCPUs (AMD EPYC).", "r²SCAN relaxation of a bulk crystal, in our DFT code (9 atoms): 19 s on 16 vCPUs (Intel Xeon).", "r²SCAN relaxation of the bulk crystals on their common plane lattice, in our DFT code (9 atoms): 31 s on 16 vCPUs (Intel Xeon).", "search for the stack's forms with the learned potentials PET-MAD-XS and PET-MAD, 2 runs (30 atoms): 123 to 182 s each on 16 vCPUs (AMD EPYC).", "r²SCAN relaxation of the stack, in our DFT code, 4 runs (30 atoms): 164 to 658 s each on 16 vCPUs (Intel Xeon).", "r²SCAN single point, in our DFT code, 5 runs (15 to 30 atoms): 269 to 1,737 s each on 16 vCPUs (AMD EPYC, Intel Xeon).", "r²SCAN relaxation of one of the parted halves, in our DFT code, 3 runs (15 atoms): 24 to 104 s each on 16 vCPUs (Intel Xeon).", "PBEsol relaxation of a bulk crystal, in our DFT code (1 atoms): 9 s on 8 vCPUs (AMD EPYC).", "PBEsol relaxation of a bulk crystal, in our DFT code (9 atoms): 12 s on 16 vCPUs (AMD EPYC).", "PBEsol single point, in our DFT code, 3 runs (15 to 30 atoms): 88 to 145 s each on 16 vCPUs (AMD EPYC, Intel Xeon).", "RPBE relaxation of a bulk crystal, in our DFT code (1 atoms): 6 s on 8 vCPUs (AMD EPYC).", "RPBE relaxation of a bulk crystal, in our DFT code (9 atoms): 26 s on 16 vCPUs (Intel Xeon).", "RPBE single point, in our DFT code, 3 runs (15 to 30 atoms): 90 to 140 s each on 16 vCPUs (Intel Xeon, Intel Xeon 6975P-C).", "r²SCAN transmission in our DFT code, 2 runs (72 atoms): 418 to 638 s each on 16 vCPUs (AMD EPYC, Intel Xeon).", "PBEsol transmission in our DFT code (72 atoms): 349 s on 16 vCPUs (AMD EPYC).", "LAK transmission in our DFT code (72 atoms): 505 s on 16 vCPUs (AMD EPYC)."]}